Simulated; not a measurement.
{"formula": "Zr3O", "space_group": "P6_322", "property": "orbital make-up of the electronic states", "method": {"name": "r²SCAN, with Löwdin's projections of the states", "program": "our DFT code", "known_error": "In our tests on 61 crystals, our DFT code and VASP agreed within 0.05 eV on a centre and 1 point on a share nine times in ten, but another choice of orbitals often changes a share by 10 to 60% of itself, and typically moves a centre by 0.1 eV, or by 0.3 for an early metal's d and 0.7 for a metal's p."}, "notes": ["Our DFT code projects the states on free atoms' orbitals, made orthogonal by Löwdin's method, and our own script averages over energy, so counts and shares are approximate.", "A shell's centre is the mean energy of the middle 80% of its filled states, over all its element's atoms, and its marks are the means around their 10% and 90% points. Its count includes its share of the bonds, so a formally empty shell has one too.", "What a shell has below the lowest energy that is counted, as in the 2s bands of N, O and F, is left out, so its count can be short.", "Energies are from the Fermi level, and states are counted down to −12 eV. A shell may have gaps between its marks, so its centre is a mean and needn't be a level. Weight in a distant band can pull a mark far out, and the centre too.", "Densities of states are of both spins, and are converged to about 5%, except beside narrow peaks and in dips. Those at the Fermi level are averaged over about 0.1 eV, so beside a steep edge they take in its tail.", "The rest of the states lies in shells that aren't named, such as most elements' outer s, or in no orbital, as between the atoms. Most metals' empty p shells aren't projected on, so their neighbours' counts and shares take in part of that weight.", "The remaining notes are on the crystal's structure and ground state.", "A real form can lie above another if it is made at high pressure or temperature. DFT can also misrank two forms, as r²SCAN puts rutile above anatase, and hcp Co above bcc."], "structure": {"cell": {"a": 5.651, "c": 5.197}, "sites": [["Zr", "6g", 0.3399, 0, 0], ["O", "2c", "1/3", "2/3", 0.25]], "relaxed_in": "r²SCAN", "starting_structure": "a calculated one from the Materials Project"}, "values": {"filled_shells": {"Zr 4d": {"electrons_per_atom": 2.9, "centre_eV": -1.61, "lower_mark_eV": -5.4, "upper_mark_eV": -0.4}, "O 2p": {"electrons_per_atom": 4.8, "centre_eV": -7.01, "lower_mark_eV": -7.6, "upper_mark_eV": -5.9}}, "states_at_the_fermi_level_per_eV_per_atom": 0.69, "mean_states_per_eV_per_atom_in_ranges_from_the_fermi_level": {"−1.5 to 0 eV": 0.85, "−0.3 to 0 eV": 0.68, "0 to 0.3 eV": 0.58, "0 to 1.5 eV": 0.69}, "shares_at_the_fermi_level_percent": {"Zr 4d": 90, "O 2p": 1, "the rest": 9}, "states_at_the_fermi_level_per_eV_per_atom_of_its_element": {"Zr 4d": 0.82, "O 2p": 0.039}}, "ground_state": {"method": "r²SCAN", "program": "our DFT code", "energy_above_hull_meV_per_atom": 7, "magnetic_order": "none"}, "notes_on_the_results": {"notes": ["Within 1.5 eV of the Fermi level the density of states, per eV and atom and averaged over about 0.1 eV, is highest (1.33) at −1.00 eV. It stays above half of that from −1.93 to −0.53 eV. Within 1.5 eV of the Fermi level it is lowest (0.52) at +0.20 eV.", "The remaining notes are on the crystal's structure and ground state.", "The crystal lies 7 meV per atom above another structure of this formula, a measured one (COD 1535864) in space group R-3c."]}, "run_times": {"this_property": ["Our DFT code, r²SCAN single point with density of states (8 atoms, 7×7×7 k-mesh, 2,548-point k-mesh for the density of states): 23 s on 4 vCPUs (AMD EPYC)."]}}